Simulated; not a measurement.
{"formula": "Ba2Y(BO3)2Cl", "space_group": "P2_1/m", "property": "lattice thermal conductivity", "of": {"temperature_K": 300}, "method": {"name": "the phonons' Boltzmann equation with three-phonon, four-phonon and isotope scattering, and wave-like tunnelling between branches, on forces from r²SCAN", "program": "The DFT code, phono3py 4.13 and FourPhonon 1.3, with our own scripts for the force constants", "known_error": "In our test of r²SCAN near 300 K on 44 crystals that are bonded in three dimensions, it lay typically 13% above single crystals' measured values and 50% above polycrystals', and one in ten was off by a factor of 2."}, "notes": ["The crystal is taken as perfectly ordered, and any mixing of its elements on one kind of site, as in a solid solution, would usually lower the conductivity, and greatly if their masses differ widely.", "The conductivity is a mean over directions, for the perfect lattice as it is at 0 K, whether or not that survives to this temperature.", "The force constants were fitted to the forces in 70 randomly displaced supercells, with Born charges found by perturbation theory with r²SCAN.", "The strongest bonds set the cubic forces' share, which says little of a loosely held atom.", "The carriers' medians are weighted by the heat that each mode carries, and that of the free path needn't be the product of the other two. These medians follow whichever modes still carry the heat, so more scattering can raise them.", "Branches are counted from the lowest at each wavevector.", "The phonons' mesh has 315 wavevectors, and a listed mode's share of the heat is that of all its equivalent wavevectors together. The modes nearest Γ also stand for the longer waves that the mesh misses, so their shares, and those of the lowest frequencies, depend on the mesh.", "Tunnelling between branches is in the conductivity, and is left out of the shares of the heat and of the medians.", "An element's sites are numbered in the order in which the structure lists them.", "Wavevectors q are in the reciprocal axes of the conventional cell.", "The remaining notes are on the crystal's structure and ground state.", "The gap in r²SCAN is typically 20 to 30% too narrow, by our tests."], "structure": {"cell": {"a": 6.436, "b": 5.308, "c": 11.31, "beta": 96.08}, "sites": [["Ba", "2e", 0.0923, 0.25, 0.2061], ["Ba", "2e", 0.3428, 0.25, 0.5751], ["Y", "2e", 0.3471, 0.25, 0.9131], ["B", "2e", 0.6237, 0.25, 0.2746], ["B", "2e", 0.7895, 0.25, 0.9269], ["O", "2e", 0.4758, 0.25, 0.3535], ["O", "2e", 0.9924, 0.25, 0.9059], ["O", "4f", 0.2913, 0.5278, 0.7624], ["O", "4f", 0.3247, 0.5303, 0.0656], ["Cl", "2e", 0.8509, 0.25, 0.5862]], "relaxed_in": "r²SCAN", "starting_structure": "a calculated one from the Materials Project"}, "values": {"conductivity_W_per_m_K": 1.3, "conductivity_by_axis_W_per_m_K": {"a": 1.4, "b": 1.5, "c": 1.1}, "principal_conductivities_W_per_m_K": [0.98, 1.4, 1.5], "isotopically_pure_conductivity_W_per_m_K": 1.3, "conductivity_in_100_nm_grains_W_per_m_K": 1.1, "conductivity_by_axis_within_one_100_nm_grain_W_per_m_K": {"a": 1.2, "b": 1.3, "c": 0.83}, "frequency_below_which_heat_is_carried_in_100_nm_grains_cm-1": {"50%": 49, "90%": 250}, "percent_of_heat_by_the_lowest_three_branches_in_100_nm_grains": 57, "lattice_thermal_diffusivity_mm2_per_s": 0.71, "isochoric_heat_capacity_MJ_per_m3_K": 1.86, "heat_carriers": {"median_free_path_nm": 13, "median_speed_km_per_s": 2.2, "median_lifetime_ps": 5.2, "percent_of_heat_capacity_that_carries_half_the_heat": 0.65}, "frequency_below_which_heat_is_carried_cm-1": {"50%": 43, "90%": 216}, "percent_of_heat_by_frequency_cm-1": {"0 to 50": 60, "50 to 100": 20, "100 to 150": 5, "150 to 200": 4, "200 to 250": 3, "250 to 300": 4, "over 300": 5}, "percent_of_heat_by_branch": {"1": 24, "2": 24, "3": 17, "4": 4, "5": 4, "6": 1, "7 to 72": 26}, "modes_that_carry_the_most_heat": [{"branch": 3, "at": "q = (0, 0, 1/5)", "equivalent_wavevectors": 2, "frequency_cm-1": 26, "speed_km_per_s": 4.4, "lifetime_ps": 22, "percent_of_heat": 4.3}, {"branch": 1, "at": "q = (0, 0, 1/5)", "equivalent_wavevectors": 2, "frequency_cm-1": 14, "speed_km_per_s": 2.3, "lifetime_ps": 63, "percent_of_heat": 3.5}, {"branch": 3, "at": "q = (0, 1/9, 0)", "equivalent_wavevectors": 2, "frequency_cm-1": 39, "speed_km_per_s": 4.9, "lifetime_ps": 10, "percent_of_heat": 3.4}, {"branch": 2, "at": "q = (0, 1/9, 1/5)", "equivalent_wavevectors": 4, "frequency_cm-1": 26, "speed_km_per_s": 2.9, "lifetime_ps": 18, "percent_of_heat": 3.3}, {"branch": 2, "at": "q = (0, 1/9, 0)", "equivalent_wavevectors": 2, "frequency_cm-1": 24, "speed_km_per_s": 3.4, "lifetime_ps": 22, "percent_of_heat": 3.3}, {"branch": 1, "at": "q = (1/7, 0, 0)", "equivalent_wavevectors": 2, "frequency_cm-1": 18, "speed_km_per_s": 2.4, "lifetime_ps": 38, "percent_of_heat": 3.0}, {"branch": 3, "at": "q = (1/7, 0, 0)", "equivalent_wavevectors": 2, "frequency_cm-1": 42, "speed_km_per_s": 4.6, "lifetime_ps": 9.2, "percent_of_heat": 2.7}, {"branch": 2, "at": "q = (1/7, 0, 0)", "equivalent_wavevectors": 2, "frequency_cm-1": 20, "speed_km_per_s": 2.9, "lifetime_ps": 19, "percent_of_heat": 2.2}], "heat_capacity_weighted_anharmonic_linewidth_percent_of_frequency": 3.9, "cubic_forces_at_classical_thermal_displacements_percent_of_harmonic": 14, "four_phonon_percent_of_heat_carrying_phonons_scattering": 14, "tunnelling_percent_of_conductivity": 24}, "ground_state": {"method": "r²SCAN", "program": "dft", "energy_above_hull_meV_per_atom": 0, "magnetic_order": "none"}, "notes_on_the_results": {"notes": ["The direction of the lowest principal value lies 18° from the normal to a and b.", "The conductivity would be 13% higher without four-phonon scattering, and unchanged in the relaxation-time approximation.", "Our own correction for the longest sound waves, which phono3py's mesh samples poorly, gives 12% of the conductivity.", "The grains' walls are taken to scatter every phonon. The conductivity in grains includes 0.32 W/(m K) of tunnelling, which was calculated again with the walls' scattering added to the modes' widths. The values by axis within one grain include tunnelling.", "Tunnelling isn't calculated again for the mean values without four-phonon scattering and with one isotope of each element, but is held at 0.31 W/(m K).", "By the fitted force constants, the lowest optical mode at Γ is 53 cm⁻¹, moving the atoms mostly along a, with 54% of its kinetic energy on Ba (44% on Ba2), 17% on Cl, 16% on Y and 11% on O; and the lowest mode of the waves that double the cell, at q = (0, 0, 1/2), is 30 cm⁻¹, moving the atoms mostly along b, with 53% of its kinetic energy on Ba (49% on Ba1), 23% on Y and 20% on O. Under 40 cm⁻¹ the fit can be off by tens of cm⁻¹, and can hide a weak instability. A mode can be low because its atoms are heavy, so these shares needn't show which atom is held most loosely.", "A separate calculation of its harmonic spectrum, by frozen waves, found no imaginary mode at its own wavevectors."]}, "run_times": {"this_property": ["Drawing of randomly displaced supercells: 3 s on 4 vCPUs (AMD EPYC).", "r²SCAN single point, 68 runs: from 8 s (120 atoms, 1 k-point) to 32 s (120 atoms, 6 k-points) on 16 vCPUs (AMD EPYC), summing to 15 min.", "r²SCAN single point, 6 runs (72 atoms): from 15 s (2 k-points) to 20 s (3 k-points) on 4 vCPUs (AMD EPYC), summing to 1.7 min.", "r²SCAN DFPT permittivity and Born charges with their ground state (24 atoms, 24 k-points, further k-points of its own for the field's response): 22 s on 16 vCPUs (AMD EPYC).", "phono3py and FourPhonon, phonon Boltzmann transport with three-phonon scattering and randomly sampled four-phonon processes, after a fit of force constants to given forces (24 atoms, 315 three-phonon q-points): 8.5 min on 16 vCPUs (AMD EPYC).", "Together these used 6.5 vCPU-hours."]}}